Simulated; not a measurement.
{"formula": "Y2Sc4Ge3O2", "space_group": "I4/mmm", "property": "plasma frequency and Fermi velocity", "method": {"name": "r²SCAN", "program": "Our DFT code and BoltzTraP2 26.3.1", "known_error": "In our tests on 28 metals, its plasma frequencies missed the measured ones by 13% in the median and were mostly too high, most of all in the magnets Fe and FeSn, at 1.7 and 2.6 times the measured."}, "notes": ["BoltzTraP2 interpolated the bands from 244 irreducible k-points. The sums over the Fermi surface are at 300 K, without spin–orbit coupling. The plasma frequency is Drude's, unscreened. All electrons are taken to have one mean free path λ, which isn't calculated. Correlations that make electrons heavier are left out.", "These are the figures of the magnetic order that is given, and can change much with that order."], "caution": "The crystal's structure or ground state is in some doubt; see the notes after the results.", "values": {"plasma_frequency_eV": 2.1, "rms_fermi_velocity_1e5_m_per_s": 2.65, "resistivity_times_mean_free_path_1e-16_ohm_m2": 32.2, "lowest_plasma_frequency_eV": 1.21, "highest_plasma_frequency_eV": 2.43, "resistivity_times_mean_free_path_along_best_axis_1e-16_ohm_m2": 24.3, "resistivity_times_mean_free_path_along_worst_axis_1e-16_ohm_m2": 92.1, "spin_polarisation_of_current_percent": 20}, "structure": {"cell": {"a": 4.258, "c": 22.874}, "sites": [["Y", "4e", 0, 0, 0.3046], ["Sc", "8g", 0, 0.5, 0.0788], ["Ge", "2a", 0, 0, 0], ["Ge", "4e", 0, 0, 0.1713], ["O", "4e", 0, 0, 0.4096]], "relaxed_in": "r²SCAN", "starting_structure": "a calculated one from the Alexandria database"}, "ground_state": {"method": "r²SCAN", "program": "our DFT code", "energy_above_hull_meV_per_atom": 9, "magnetic_order": "ferromagnetic", "kind_of_order_is_decided_in_this_method": false}, "repeats": [{"of": "a sum over the Fermi surface", "report": ["Fermi surface at 300 K, on the structure that our DFT code relaxed, by BoltzTraP2 on VASP's bands in r²SCAN without spin–orbit coupling.", "The plasma frequency is 2.44 eV in the ab plane and 1.21 along c, with a root mean square of 2.11. The root-mean-square velocity is 2.70 × 10⁵ m/s.", "With one mean free path for all electrons, the resistivity times that path is 24.5 × 10⁻¹⁶ Ω m² in the ab plane and 94.8 along c, with a harmonic mean of 32.5.", "The mean plasma frequency is 1.65 eV for the majority spin and 1.32 eV for the minority spin, which add in squares. In this sum the two have 0.25 and 0.19 states per eV and atom, with root-mean-square velocities of 2.79 and 2.58 × 10⁵ m/s. With one relaxation time, the current's spin polarisation is 22%, in favour of the majority spin.", "Each run chooses its own uniform k-mesh, which here has 2,700 points, so part of any difference from another run may be the mesh's."], "run_times": {"this_calculation": ["BoltzTraP2, band interpolation and Boltzmann transport, 3 runs (11 atoms): from 3 s (10 bands, 51 irreducible k-points) to 5 s (11 bands, 244 irreducible k-points) on 4 vCPUs (AMD EPYC), summing to 11 s."]}}], "notes_on_the_results": {"notes": ["The plasma frequency is 2.43 eV in the ab plane and 1.21 along c, with a root mean square of 2.10.", "The resistivity times λ is 24.3 × 10⁻¹⁶ Ω m² in the ab plane and 92.1 along c, with a harmonic mean of 32.2.", "The mean plasma frequency is 1.63 eV for the majority spin and 1.33 eV for the minority spin, which add in squares. In these sums the two spins have 0.26 and 0.19 states per eV and atom, with root-mean-square velocities of 2.70 and 2.57 × 10⁵ m/s. With one relaxation time, the current's spin polarisation is 20%, in favour of the majority spin.", "The remaining notes are on the crystal's structure and ground state.", "The magnetic order is undecided, since no order with opposed spins was tried. DFT often gives a metal weak moments that the real one lacks, so this one's may not be real."]}, "run_times": {"this_property": ["Our DFT code, r²SCAN single point with band energies, 5 runs (11 atoms, 512 k-points, spin-polarised): from 19 s (bands at 51 k-points) to 42 s (bands at 320 k-points) on 16 vCPUs, summing to 2.7 min.", "BoltzTraP2, band interpolation and Boltzmann transport, 3 runs (11 atoms): from 3 s (10 bands, 51 irreducible k-points) to 4 s (11 bands, 244 irreducible k-points) on 4 vCPUs (AMD EPYC), summing to 10 s.", "Together these used 44 vCPU-minutes."]}}